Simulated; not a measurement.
{"film": "amorphous TiSi₂O₆", "guest": "Na", "charge": "+1", "method": "Plane-wave PAW DFT in our DFT code, at Γ, in fixed periodic cells with one added atom of the guest. Many starts were proposed by a learned potential, and r²SCAN found every structure here, with a cutoff of 330 eV, coarse grids and a held total spin. Energies are single points at those structures, with a free spin and the program's search for lower electronic states, in r²SCAN, r²SCAN+rVV10 and PBEsol at 570 eV, and in HSE06 and DD-PBE0 at 510 eV. (The cutoffs are smooth, and the program's warnings quote their upper ends, 10% higher.) Another method may prefer another site, spin or path than r²SCAN's. DD-PBE0 is PBE0 with 1/ε∞ of exact exchange, here 0.37. A full shell with a wide gap was tested for a magnetic state only in r²SCAN. There is no spin–orbit coupling, and no thermal or zero-point term. A cell's highest filled and lowest empty Kohn–Sham levels are given where they lie at the guest, shifted for its images, which can put them outside the gap.", "cells": "The film is modelled by 5 periodic cells, with no surface, which were chosen from 8 for a low energy and a wide gap. They were quenched from the melt, with springs to keep hot anions from pairing: 3 by the learned potential NEP89, under 1 GPa, at a median of about 10 K/ps and 2 by the learned potential PET-MAD-S 1.6 at a median of about 300 K/ps. The learned potential PET-MAD-S 1.6 then annealed each briefly and kept whichever of 210 or more local disturbances lowered it, and r²SCAN+rVV10 relaxed it to zero stress. This record uses 2 of them.", "check_against_measurements": "This film and charge haven't been checked. In the method's main check, which it missed, singly charged ions' barriers in SiO₂ and As₂Se₃ were about a quarter too low. Six looser comparisons were from 56% too low to 31% too high, and four disputed or doubtful measurements were missed by factors of 2 to 9.", "known_errors": "Cells' barriers scatter by a median 21% of their mean. A missed chain leaves a barrier too high, and a missed site too low. Searched twice as hard from another seed, 11 barriers under 2.8 eV moved by a mean of 7% (37% at worst). Higher ones are usually too high: 11 moved by a mean of 12% (39% at worst), mostly downwards. The RPA, at r²SCAN's structures, differed from 113 full shells' barriers by a mean of 4%, and VASP's r²SCAN from 14 barriers by 1%. In cells four times as large, 9 barriers at charge +1 moved by a mean of 1.4%, and 3 other saddles weren't found again. Real films have rarer and deeper traps, and other defects, than a few small cells do.", "film_alone": {"atoms_in_a_cell": {"O": 72, "Si": 24, "Ti": 12}, "density_g_per_cm3": 2.47, "r²SCAN_permittivity_at_Γ_as_a_median_of_three_cells": {"static": 5.7, "optical": 2.7}, "gap_at_Γ_eV": {"r²SCAN": 3.78, "r²SCAN+rVV10": 3.78, "PBEsol": 3.38, "HSE06": 5.08, "DD-PBE0": 7.1}}, "definitions": "A cell's barrier is the highest top on the lowest chain of hops found that takes the guest from its lowest site to a site at least 10 Å away, and counts from the lowest site. The search, in r²SCAN, pulled the guest from the low sites in many directions, ran elastic bands between some of them, converged the saddles that mattered, and relaxed to both sides of each. The other methods were run only at the first site and r²SCAN's one or two highest tops, so they can miss their own highest. It's that atom's own barrier, with no field and no other defect. The charge is the whole cell's, and the barrier has no correction for its images. The film's strain energy is that of its atoms as they stand, with the guest taken away, over the untouched film. Its lasting change compares the last site with the first, each emptied and relaxed. Two of the film's atoms count as bonded up to 0.33 Å over their covalent radii's sum, unless both are Si, Ge, B or P and they share two or more N, O or C neighbours. A bond is listed as broken or made only if their distance also changes by over 0.5 Å, and a metal's contacts with metals, Si or Ge aren't listed.", "this_charge's_mean_energy_over_the_stablest_at_mid-gap_eV": {"r²SCAN": 0.0, "HSE06": 0.0}, "mean_barrier_eV": {"r²SCAN": 0.62, "r²SCAN+rVV10": 0.61, "PBEsol": 0.56, "HSE06": 0.66, "DD-PBE0": 0.66}, "methods_spread_percent_of_r²SCAN's": 16, "methods_agree_on_the_cells'_order": true, "rates": {"about": "log₁₀ of the rate a second of such a move, from each method's mean barrier, with an assumed prefactor of 10¹³ a second, no field, and the film and the charge unchanged. An error of 0.2 eV is 1.5 powers of ten at 400 °C.", "100 °C": {"r²SCAN": 4.6, "r²SCAN+rVV10": 4.8, "PBEsol": 5.4, "HSE06": 4.1, "DD-PBE0": 4.1, "r²SCAN's_slowest_and_fastest_cells": [3.9, 5.4]}, "400 °C": {"r²SCAN": 8.4, "r²SCAN+rVV10": 8.4, "PBEsol": 8.8, "HSE06": 8.1, "DD-PBE0": 8.1, "r²SCAN's_slowest_and_fastest_cells": [8.0, 8.8]}}, "by_cell": {"cell 1": {"search": "249 pulls and 10 bands met 38 sites and 16 converged saddles, in 5,617 force calls, of which the last 3,624 gained little or nothing.", "barrier_eV": {"r²SCAN": 0.67, "r²SCAN+rVV10": 0.65, "PBEsol": 0.61, "HSE06": 0.74, "DD-PBE0": 0.73, "RPA on r²SCAN's orbitals, at Γ only, with a screening cutoff of 400 eV": 0.57}, "r²SCAN": {"lowest_site": {"film's_bonds_changed": "none", "neighbours_Å": "O 2.38, O 2.40, O 2.42, O 2.43, O 2.83", "guest's_Bader_charge_e": 0.91, "cell's_moment_μB": 0, "film's_strain_energy_eV": 0.43, "atoms_within_3.6_Å_of_the_guest_xyz": "O -2.18 -0.91 0.33; O -1.23 1.76 -1.07; O 1.15 1.30 1.69; O 1.14 1.15 -1.82; O -1.43 1.83 1.61; Si -0.22 1.45 2.59; Si 0.00 2.30 -1.92; Si -1.99 -2.28 -0.54; O 2.31 -1.11 -1.72; O -0.63 -3.04 -0.06; O -0.46 -0.02 3.23; Si 2.01 0.13 -2.72; O -1.96 -1.95 -2.11; Ti -2.39 2.62 0.23"}, "highest_top": {"distance_from_the_lowest_site_Å": 3.7, "film's_bonds_changed_since_then": {"made": {"Ti–O": 1}}, "neighbours_Å": "O 2.12, O 2.16, O 2.31, O 2.71", "guest's_Bader_charge_e": 0.9, "cell's_moment_μB": 0, "film's_strain_energy_eV": 0.59, "atoms_within_3.6_Å_of_the_guest_xyz": "O -2.06 -0.42 -0.32; O 1.98 -0.84 -0.25; O 0.43 2.26 0.23; O 1.87 0.76 1.82; Si 0.76 1.93 1.84; O -0.59 1.39 2.50; Si -2.32 -0.10 -1.90; Si 2.81 -0.30 1.05; O -1.44 -2.22 1.58; O -1.27 -1.01 -2.72; Si -2.64 -1.67 0.60; O -1.94 1.43 -2.22; O 1.07 -2.38 -2.06; Si 2.43 -1.69 -1.56"}, "hops": [{"top_eV": 0.6, "neighbours_at_the_top_Å": "O 2.22, O 2.30, O 2.47, O 2.78", "next_site_eV": 0.16, "neighbours_there_Å": "O 2.34, O 2.46, O 2.54, O 2.56", "guest_moves_Å": 5.2, "film's_largest_move_Å": 0.6, "lesser_sites_passed": 2}, {"top_eV": 0.6, "neighbours_at_the_top_Å": "O 2.21, O 2.24, O 2.30, O 2.78", "next_site_eV": 0.5, "neighbours_there_Å": "O 2.25, O 2.29, O 2.33, O 2.47, O 2.49", "guest_moves_Å": 4.1, "film's_largest_move_Å": 0.3, "lesser_sites_passed": 3}, {"top_eV": 0.67, "neighbours_at_the_top_Å": "O 2.12, O 2.16, O 2.31, O 2.71", "next_site_eV": 0.16, "neighbours_there_Å": "O 2.47, O 2.54, O 2.55, O 2.57, O 2.73, O 2.79, O 2.90", "guest_moves_Å": 3.5, "film's_largest_move_Å": 0.3}, {"top_eV": 0.67, "neighbours_at_the_top_Å": "O 2.44, O 2.71, O 2.76, O 2.82, O 2.88", "next_site_eV": 0.25, "neighbours_there_Å": "O 2.23, O 2.27, O 2.45, O 2.55, O 2.61", "guest_moves_Å": 5.5, "film's_largest_move_Å": 0.1, "lesser_sites_passed": 1}, {"top_eV": 0.41, "neighbours_at_the_top_Å": "O 2.19, O 2.35, O 2.59, O 2.91", "next_site_eV": 0.2, "neighbours_there_Å": "O 2.42, O 2.58, O 2.62, O 2.70, O 2.91", "guest_moves_Å": 2.9, "film's_largest_move_Å": 0.2}], "film's_bonds_changed_at_the_end": {"made": {"Ti–O": 1}}, "lasting_change_in_the_film_eV": -0.04}}, "cell 2": {"search": "246 pulls and 12 bands met 30 sites and 12 converged saddles, in 5,771 force calls, of which the last 3,633 gained little or nothing.", "barrier_eV": {"r²SCAN": 0.56, "r²SCAN+rVV10": 0.57, "PBEsol": 0.51, "HSE06": 0.58, "DD-PBE0": 0.59}, "r²SCAN": {"lowest_site": {"film's_bonds_changed": "none", "neighbours_Å": "O 2.44, O 2.46, O 2.47, O 2.53, O 2.57", "guest's_Bader_charge_e": 0.92, "cell's_moment_μB": 0, "film's_strain_energy_eV": 0.38, "atoms_within_3.6_Å_of_the_guest_xyz": "O 0.20 -0.89 -2.26; O 0.58 -2.38 -0.19; O 1.25 2.10 -0.33; O -1.49 0.69 1.92; O -2.45 0.14 -0.76; Si 0.85 -2.32 -1.78; Ti -2.93 0.89 0.82; O 0.83 2.31 2.24; O -0.14 -2.61 2.26; Si 1.74 2.90 1.04; Si 0.03 -3.45 0.92"}, "highest_top": {"distance_from_the_lowest_site_Å": 8.0, "film's_bonds_changed_since_then": "none", "neighbours_Å": "O 2.15, O 2.41, O 2.42, O 2.44", "guest's_Bader_charge_e": 0.91, "cell's_moment_μB": 0, "film's_strain_energy_eV": 0.49, "atoms_within_3.6_Å_of_the_guest_xyz": "O -1.51 -0.37 1.50; O 1.52 1.83 -0.40; O -0.87 -1.57 -1.63; O 1.10 -0.12 -2.17; Si 2.25 0.78 -1.44; Si 0.22 -1.30 -2.83; O 3.11 -0.34 -0.66; Ti -3.22 -0.91 1.08; Si -2.48 -1.58 -1.95; Ti -1.49 0.13 3.23"}, "hops": [{"top_eV": 0.47, "neighbours_at_the_top_Å": "O 2.22, O 2.23, O 2.60", "next_site_eV": 0.09, "neighbours_there_Å": "O 2.42, O 2.52, O 2.62, O 2.80", "guest_moves_Å": 7.8, "film's_largest_move_Å": 0.5, "lesser_sites_passed": 3}, {"top_eV": 0.56, "neighbours_at_the_top_Å": "O 2.15, O 2.41, O 2.42, O 2.44", "next_site_eV": 0.27, "neighbours_there_Å": "O 2.29, O 2.48, O 2.49", "guest_moves_Å": 6.6, "film's_largest_move_Å": 0.3, "lesser_sites_passed": 2}], "film's_bonds_changed_at_the_end": {"made": {"Ti–O": 2}}, "lasting_change_in_the_film_eV": 0.0}}}, "run_times": ["further relaxations at one charge, in r²SCAN at the searches' cutoff, in our DFT code, 2 runs (109 atoms): 920 to 1,046 s each on 8 vCPUs (Intel Xeon).", "a stretch of the search for hops, in r²SCAN at the searches' cutoff, in our DFT code, 4 runs (109 atoms): 3,747 to 7,407 s each on 16 vCPUs (Intel Xeon).", "single points in r²SCAN, with the search for lower states, in our DFT code, 6 runs (108 to 109 atoms): 136 to 745 s each on 8 vCPUs (AMD EPYC, Intel Xeon).", "single points in r²SCAN, then r²SCAN+rVV10, then PBEsol, with the search for lower states, in our DFT code, 6 runs (109 atoms): 103 to 174 s each on 8 vCPUs (AMD EPYC, Intel Xeon).", "single points in HSE06, then DD-PBE0, with the search for lower states, in our DFT code, 6 runs (109 atoms): 17 to 33 s each on one H100.", "relaxations of the film with the guest taken out, in r²SCAN at the searches' cutoff, in our DFT code, 2 runs (108 atoms): 302 to 437 s each on 4 vCPUs (AMD EPYC 9755, Intel Xeon).", "single point with r²SCAN, then the RPA, in our DFT code, 3 runs (109 atoms): 47 to 59 s each on one H100."]}